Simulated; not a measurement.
{"material": "PtSSe (S–Pt–Se from the bottom) on PtSSe (Se–Pt–S from the bottom), antiparallel", "series": ["One layer on PtSSe (Se–Pt–S from the bottom), antiparallel, on a common lattice: the upper layer changes", "PtSSe (S–Pt–Se from the bottom) on one layer, antiparallel, on a common lattice: the lower layer changes", "Bilayers of one compound, octahedral (T), in which one layer is the mirror image of the other: the compound changes"], "method": "Plane-wave PAW DFT in VASP, with static nuclei and a dipole correction, for a free-standing stack. It's relaxed in r²SCAN+rVV10 at 400 eV and 12×12 k-points, and again in each of rev-vdW-DF2, optB86b-vdW and LDA, on that method's own lattice. The lattice is the lone layer's. HSE06-D3(BJ) gives single points on the r²SCAN+rVV10 structures, at 350 eV and 9×9 k-points. Levels are generalised Kohn–Sham ones, on the mesh and the lines of symmetry, or for HSE06 on its mesh and at the main method's edges and valleys. Spin–orbit coupling is left out unless it's named, and starts with spin were tried in r²SCAN+rVV10. Each layer's type of structure is assumed, and it may never have been made in that form. The whole upper layer is shifted along the cell's long diagonal, and at each shift only its mean place in the plane is held. Each stacking keeps its symmetry, which in the hollows is threefold. Barriers and stresses are read from a Fourier series through those energies and slopes. Real bilayers switch by moving their walls, so the barrier gives no coercive field. The FFT grids are set by hand, so that compared runs share them, and VASP warns wherever one is under its accurate size.", "definitions": "In the eclipsed stacking the facing anions lie over each other, and the hollow ones are a third and two thirds of the cell's long diagonal from it. A stacking's letters are its planes' sites from the bottom, with capitals for the anions and a space between layers. Two layers are parallel if the sites run the same way from the first plane of each to its second. The binding energy is against the layers alone on the same lattice, per area of one interface, and a spacing is between the facing planes of atoms. The potential's step is the electrostatic potential in the vacuum above less that below, and so is positive where the dipole points up. An electron's vacuum level is that much higher below than above. The polarisation is the dipole per area, which is ε₀ times the step. The moved electrons are those that cross the middle of a gap as the layers are put together.", "known_errors": ["Against measurements, r²SCAN+rVV10's mean absolute error, as a share of their mean, is 16% for the steps of BN's and four dichalcogenides' parallel stacks of 2 to 6 layers (chiefly Wang et al., arXiv:2108.07659, and Cao et al., arXiv:2407.20303; 14 values, mostly too low; 18% in changes between like cases, with 13 of 16 the right way; mark met); 2.8% for a BN bilayer's steps up to 1.7 GPa (arXiv:2609.30491; 5 values, mostly too high; 13% in changes between like cases, with 10 of 10 the right way; mark met); 6% for the splittings at K between the layers of WSe₂ (2 values; 36% in changes between like cases, with 1 of 1 the right way; mark met); 7% for bilayers' shear modes (10 values, mostly too low; 29% in changes between like cases, with 4 of 4 the right way; mark met); 6% for their breathing modes (7 values, mostly too low; 48% in changes between like cases, with 5 of 5 the right way; mark met); 51% for a shear wall's width in WS₂ (Weston et al., arXiv:1911.12664, who don't define it; 1 value, too high; mark missed); 0.3% for hexagonal layers' lattice constants, against their bulk crystals' (11 values, mostly too high; 2.2% in changes between like cases, with 53 of 53 the right way; mark met); 1.6% for the distances between layers' middles, against their bulk crystals' (13 values, mostly too high; 3.4% in changes between like cases, with 67 of 67 the right way; mark met). The marks are our own, and were set beforehand.", "Barriers and binding energies weren't checked against measurements. In an early sample of these bilayers, the bridge's energy differs from the RPA's by 6% (40 cases, and 30% at worst) in r²SCAN+rVV10, and by 77% (40 cases, mostly above, and 124% at worst) in HSE06-D3(BJ). Neither the RPA nor HSE06-D3(BJ) has its own spacings, on which that energy depends steeply.", "The LDA has no long-range dispersion. Its binding energies in an early sample of bilayers differ from r²SCAN+rVV10's by 34% (144 cases, mostly below, and 50% at worst).", "In an early sample, Quantum ESPRESSO differs from VASP by 7% (47 cases, mostly below, and at worst −9.9 against +1.9 mV) in the step, and 11% (56 cases, mostly below, and 18% at worst) in the bridge's energy. Each such percentage is the sum of the differences' sizes over the sum of the values'. A later case can differ by more than the sample's worst.", "A Janus layer's own step differs between the codes through Quantum ESPRESSO's potentials, which were made for PBE. In one MoSSe layer its step is 11% under VASP's with PseudoDojo's and 5% over with SG15's, while harder potentials move VASP's by under 2%.", "Band edges and gaps weren't checked against measurements. These methods' gaps, HSE06's included, are usually under a free layer's quasiparticle gap."], "layers_from_the_bottom": [{"layer": "PtSSe (Se–Pt–S from the bottom)", "structure": "octahedral (T)", "r²SCAN+rVV10": {"own_lattice_constant_A": 3.607, "strain_percent": 0.0, "size_of_its_own_step_V": 0.737}}, {"layer": "PtSSe (S–Pt–Se from the bottom)", "structure": "octahedral (T)", "r²SCAN+rVV10": {"own_lattice_constant_A": 3.607, "strain_percent": 0.0, "size_of_its_own_step_V": 0.737}}], "symmetry": "The two hollow stackings are each other's mirror images, with the same energy and opposite dipoles. So only the first is listed, and the bridge and the eclipsed stacking have no vertical dipole.", "lattice_constant_A": {"r²SCAN+rVV10": 3.607, "rev-vdW-DF2": 3.628, "optB86b-vdW": 3.625, "LDA": 3.596}, "binding_energy_in_the_lower_hollow_meV_per_A2": {"r²SCAN+rVV10": 20.67, "LDA": 16.6}, "stackings": {"first hollow": {"sites": "AcB CaB", "spacing_A": {"r²SCAN+rVV10": 2.822, "rev-vdW-DF2": 2.692, "optB86b-vdW": 2.703, "LDA": 2.538}, "potential's_step_mV": {"r²SCAN+rVV10": -96.5, "rev-vdW-DF2": -99.5, "optB86b-vdW": -97.5, "LDA": -128.3, "HSE06-D3(BJ)": -96.1}, "upward_force_left_on_the_upper_layer_eV_per_A_per_cell": {"HSE06-D3(BJ)": -0.133}, "electrons_moved_up_1e12_per_cm2": {"r²SCAN+rVV10": [3.51]}, "rise_of_the_mean_potential_at_the_atoms_between_the_layers_mV": {"r²SCAN+rVV10": -88.2, "rev-vdW-DF2": -88.5, "rev-vdW-DF2 with spin–orbit coupling": -92.0, "optB86b-vdW": -87.0, "LDA": -115.1, "HSE06": -89.0}, "shear_mode_of_rigid_layers_per_cm": {"r²SCAN+rVV10": 18.6, "rev-vdW-DF2": 19.5, "optB86b-vdW": 19.3, "LDA": 21.2}, "breathing_mode_of_rigid_layers_per_cm": {"r²SCAN+rVV10": 28.4, "rev-vdW-DF2": 30.2, "optB86b-vdW": 29.8, "LDA": 34.0}, "gap_eV": {"r²SCAN+rVV10": 0.928, "rev-vdW-DF2": 0.619, "rev-vdW-DF2 with spin–orbit coupling": 0.579, "optB86b-vdW": 0.646, "LDA": 0.516, "HSE06": 1.423}, "valence_and_conduction_edges_against_the_vacuum_above_eV": {"r²SCAN+rVV10": [-5.32, -4.392], "rev-vdW-DF2": [-5.203, -4.584], "rev-vdW-DF2 with spin–orbit coupling": [-5.156, -4.577], "optB86b-vdW": [-5.163, -4.517], "LDA": [-5.105, -4.588], "HSE06": [-5.558, -4.135]}, "their_places": {"r²SCAN+rVV10": ["0.23 of the way from Γ to K, with 46% and 54% on the layers from the bottom", "0.50 of the way from Γ to M, with 57% and 43% on the layers from the bottom"], "rev-vdW-DF2 with spin–orbit coupling": ["0.25 of the way from Γ to K, with 45% and 55% on the layers from the bottom", "0.50 of the way from Γ to M, with 64% and 36% on the layers from the bottom"], "HSE06": ["0.23 of the way from Γ to K, with 47% and 53% on the layers from the bottom", "0.50 of the way from Γ to M, with 57% and 43% on the layers from the bottom"]}}, "bridge": {"sites": "midway between the hollows", "energy_over_the_first_hollow_meV_per_cell": {"r²SCAN+rVV10": 26.31, "LDA": 33.68, "HSE06-D3(BJ)": 41.37}, "spacing_A": {"r²SCAN+rVV10": 2.966, "LDA": 2.671}, "upward_force_left_on_the_upper_layer_eV_per_A_per_cell": {"HSE06-D3(BJ)": -0.123}}, "eclipsed": {"sites": "AcB BcA", "energy_over_the_first_hollow_meV_per_cell": {"r²SCAN+rVV10": 114.63, "optB86b-vdW": 127.74, "LDA": 137.11, "HSE06-D3(BJ)": 196.16}, "spacing_A": {"r²SCAN+rVV10": 3.719, "rev-vdW-DF2": 3.613, "optB86b-vdW": 3.61, "LDA": 3.59}, "upward_force_left_on_the_upper_layer_eV_per_A_per_cell": {"HSE06-D3(BJ)": -0.094}}}, "sliding_between_the_hollows": {"change_in_the_step_from_the_first_to_the_second_mV": {"r²SCAN+rVV10": 193.0, "rev-vdW-DF2": 199.1, "optB86b-vdW": 195.0, "LDA": 256.6, "HSE06-D3(BJ)": 192.3}, "half_the_change_in_polarisation_pC_per_m": {"r²SCAN+rVV10": 0.854, "rev-vdW-DF2": 0.881, "optB86b-vdW": 0.863, "LDA": 1.136, "HSE06-D3(BJ)": 0.851}, "methods_agree_on_that_change's_sign": "yes", "barrier_from_the_lower_hollow_meV_per_cell": {"r²SCAN+rVV10": 26.31, "LDA": 33.68}, "barrier_from_the_lower_hollow_meV_per_A2": {"r²SCAN+rVV10": 2.336, "LDA": 3.007}, "largest_shear_stress_out_of_the_lower_hollow_MPa": {"r²SCAN+rVV10": 570.0, "optB86b-vdW": 609.0, "LDA": 736.0}}, "lone_wall_between_opposite_domains": {"model": "These are worked out from each method's sliding curve and the layer's stiffness, by the continuum Frenkel–Kontorova model of two flat sheets that share the strain, and not from a cell with a wall in it. A shear wall runs along the slip, and a tensile one across it. The width is the slip over its steepest gradient.", "layer's_C11_and_C12_N_per_m": {"r²SCAN+rVV10": [86.8, 23.6], "rev-vdW-DF2": [76.7, 20.9], "optB86b-vdW": [77.1, 21.2], "LDA": [80.2, 21.8]}, "shear_wall's_energy_eV_per_nm": {"r²SCAN+rVV10": 0.947, "rev-vdW-DF2": 0.935, "optB86b-vdW": 0.926, "LDA": 1.023}, "shear_wall's_width_nm": {"r²SCAN+rVV10": 3.03, "rev-vdW-DF2": 2.73, "optB86b-vdW": 2.76, "LDA": 2.56}, "tensile_wall's_energy_eV_per_nm": {"r²SCAN+rVV10": 1.569, "rev-vdW-DF2": 1.549, "optB86b-vdW": 1.538, "LDA": 1.695}, "tensile_wall's_width_nm": {"r²SCAN+rVV10": 5.02, "rev-vdW-DF2": 4.53, "optB86b-vdW": 4.58, "LDA": 4.24}}, "r²SCAN+rVV10_along_the_long_diagonal": {"shift_from_the_eclipsed_stacking_A": [0.0, 1.041, 2.082, 2.603, 3.123], "energy_meV_per_cell": [114.63, 78.67, 0.0, 15.19, 26.31], "spacing_A": [3.719, 3.356, 2.822, 2.902, 2.966], "potential's_step_mV": [0.0, -14.3, -96.5, -62.4, 0.0]}, "r²SCAN+rVV10_structure_in_the_first_hollow": {"cell_A": [[3.1233, -1.8033, 0.0], [3.1233, 1.8033, 0.0], [0.0, 0.0, 23.0]], "fractional_positions": {"Se": "0.6667 0.6667 0.3266; 0.0000 0.0000 0.6734", "Pt": "0.3333 0.3333 0.3855; 0.6667 0.6667 0.6144", "S": "0.0000 0.0000 0.4387; 0.3333 0.3333 0.5614"}}, "run_times": ["r²SCAN+rVV10 relaxation in VASP, 7 runs (3 to 6 atoms): 78 to 387 s each on 8 vCPUs (AMD EPYC, Intel Xeon).", "r²SCAN+rVV10 relaxation in VASP, 4 runs (6 atoms): 345 to 497 s each on 16 vCPUs (AMD EPYC, Intel Xeon).", "r²SCAN+rVV10 single point and bands in VASP (6 atoms): 96 s on 16 vCPUs (AMD EPYC).", "r²SCAN+rVV10 single points in VASP (6 atoms): 584 s on 8 vCPUs (Intel Xeon).", "rev-vdW-DF2 relaxation in VASP, 9 runs (3 to 6 atoms): 50 to 367 s each on 8 vCPUs (AMD EPYC, Intel Xeon).", "rev-vdW-DF2 single point and bands in VASP (6 atoms): 104 s on 8 vCPUs (Intel Xeon).", "rev-vdW-DF2 single point and bands with spin–orbit coupling in VASP (6 atoms): 305 s on 16 vCPUs (AMD EPYC).", "rev-vdW-DF2 single points in VASP (6 atoms): 245 s on 8 vCPUs (Intel Xeon).", "optB86b-vdW relaxation in VASP, 9 runs (3 to 6 atoms): 41 to 361 s each on 8 vCPUs (AMD EPYC).", "optB86b-vdW single point and bands in VASP (6 atoms): 117 s on 8 vCPUs (AMD EPYC).", "optB86b-vdW single points in VASP (6 atoms): 159 s on 8 vCPUs (AMD EPYC).", "LDA relaxation in VASP, 9 runs (3 to 6 atoms): 28 to 325 s each on 8 vCPUs (AMD EPYC, Intel Xeon).", "LDA single point and bands in VASP (6 atoms): 92 s on 8 vCPUs (AMD EPYC).", "LDA single points in VASP (6 atoms): 196 s on 8 vCPUs (AMD EPYC).", "HSE06-D3(BJ) single point in VASP, 3 runs (6 atoms): 495 to 907 s each on 32 vCPUs (AMD EPYC, Intel Xeon).", "r²SCAN+rVV10 single points with spin in VASP (6 atoms): 623 s on 8 vCPUs (AMD EPYC).", "r²SCAN+rVV10 single points of the layers, together and alone, in VASP (6 atoms): 237 s on 8 vCPUs (AMD EPYC)."]}